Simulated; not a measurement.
{"formula": "SiO2", "space_group": "P3_221", "property": "point defect", "of": {"defect": "interstitial Fe"}, "method": {"name": "r²SCAN supercell at one k-point, searched from several starting structures in PBEsol, corrected for its size, and set against HSE06's band edges", "program": "VASP 6.6.1, with our DFT code for the band edges and the permittivity, and pydefect 0.10.1 for the correction", "known_error": "Twenty-nine levels of Ti to Cu, nearly all in tetrahedral semiconductors, were 0.2 eV from measured ones on average, but both in gaps of over 3.5 eV were 0.8 too high; formation energies were 0.5 eV off for Schottky and Frenkel pairs, nearly all in halides, and a like calculation of neutral oxygen vacancies was 0.8 eV off."}, "notes": ["Charges from +4 to −4 were calculated, in a supercell of 72 atoms whose images lie 9.8 Å apart. There, at one mean-value k-point, away from Γ, VASP relaxed 51 defect structures with PBEsol, and then, with r²SCAN, the best at each charge that the defect held. A relaxation stops, often at its first step in the second functional, once it is predicted to gain under 4 meV more in the first or 8 meV in the second, and that gain is counted. One that runs out of steps may have up to 50 meV left. The size correction (after Kumagai and Oba) uses a static permittivity of 4.4 to 4.6 by axis.", "Only its likeliest places were calculated, so a lower one may have been missed. Only the nearest neighbours are listed, so longer bonds may be left out.", "The remaining notes are on the crystal's structure and ground state.", "The gap in r²SCAN is typically 20 to 30% too narrow, by our tests."], "caution": "Some of these results are doubtful; see the notes after them.", "structure": {"cell": {"a": 4.923, "c": 5.418}, "sites": [["Si", "3a", 0.4693, 0, "2/3"], ["O", "6c", 0.1448, 0.7315, 0.5483]], "relaxed_in": "r²SCAN", "starting_structure": "a measured one from the Crystallography Open Database"}, "values": {"stable_charges": null, "transition_levels": null, "formation_energy_with_fermi_level_at_valence_band_top_eV": null, "formation_energy_with_fermi_level_in_mid_gap_eV": null}, "ground_state": {"method": "r²SCAN", "program": "our DFT code", "energy_above_hull_meV_per_atom": 0, "magnetic_order": "none"}, "notes_on_the_results": {"notes": ["The band edges are HSE06's, by our DFT code, 7.8 eV apart. Aligned by the mean electrostatic potential, HSE06's valence-band top lies 0.88 eV below r²SCAN's, and its conduction-band bottom 0.30 eV above r²SCAN's, whose gap is 6.60 eV with the supercell's settings. Unless it is said below, a deep level stays put while those edges move, so its depth changes by that edge's shift.", "The defect's levels aren't settled, since at a charge of −4 the whole cell rearranged. Started from the same rearrangement, the perfect supercell gains nothing that matters in PBEsol, so the rearrangement is the defect's own, and reaches too far for this cell.", "The study goes on without counting those runs of the defect, so none of the numbers below is settled. As the Fermi level rises through the gap, the defect's charge goes from +3 to +2, then +1, then −1. (+3/+2) lies 0.09 eV above the valence-band top and 7.68 eV below the conduction-band bottom. (+2/+1) lies 3.56 eV above the valence-band top and 4.22 eV below the conduction-band bottom. (+1/−1) lies 6.06 eV above the valence-band top and 1.72 eV below the conduction-band bottom. It takes more than one electron at once, but there the charge 0 lies 0.07 eV higher, so near that a negative U isn't shown.", "At a charge of +2, with four unpaired electrons and 94% of the atoms' spin on one Fe, it has 6 O at 2.05 to 2.28 Å. At a charge of +1, with three unpaired electrons and 97% of the atoms' spin on one Fe, it has 6 O at 2.16 to 2.46 Å and 2 Si at 2.57 Å. At a charge of +3, with five unpaired electrons and 85% of the atoms' spin on one Fe, it has 6 O at 2.00 to 2.15 Å. At a charge of −1, with three unpaired electrons and 94% of the atoms' spin on one Fe, it has 3 O at 2.06 to 2.44 Å and 2 Si at 2.24 to 2.47 Å, and one O atom has moved 1.3 Å away from it.", "Formation energy, not settled: 3.43 eV with the Fermi level in mid-gap (−4.12 eV at the valence-band top and 3.87 eV at the conduction-band bottom), under the conditions of growth that favour the defect most, with a chemical potential, counted from the element at 0 K, of 0.00 eV for Fe, in equilibrium with elemental Fe. Where the energy is below zero, the defect would form until it had moved the Fermi level.", "At a charge of +2 the defect can capture an electron from the conduction-band bottom, which frees 4.22 eV. Its luminescence isn't settled, since its levels aren't, so these numbers are only for information. The atoms then move, by 3.3 amu^½ Å in mass-weighted distance, and give 1.08 eV to phonons, so the emission peaks at 3.14 eV. Of that relaxation, 0.39 eV is the correction for the cell's size, mostly for the ions' polarisation beyond it. The motion and its forces are only those within the cell. By the forces that set off that motion, the phonons' mean energy is 84 meV, and so the Huang–Rhys factor is 13. That makes the band 0.71 eV wide at half its height in the cold, and 0.74 eV at 300 K. The two states' parabolas cross 2.3 eV up, which is the classical barrier to capture without light. Any error in HSE06's gap passes into these energies.", "At a charge of −4 at least one starting structure didn't settle, or rearranged the whole cell, and is left out. Where Fe has a partly filled d or f shell, its levels are less sure, since r²SCAN misplaces such a shell. That near the valence-band top, and at so high a charge, (+3/+2) may not lie in the gap at all, given the error of the correction for the cell's size.", "These further numbers aren't settled. Another state at a charge of −4 isn't counted, since the whole cell rearranged. If it is counted, then by r²SCAN's own states, at +4, +3, +2, +1, 0, −1, −2, −3 and −4, the uncounted state at a charge of −4 misses being stable by 0.87 eV.", "No functional gave this defect settled charges or levels, so there are none to compare.", "Across a series of dopants between the atoms in this crystal, r²SCAN and HSE06 agree on the trend of the levels that both give as values. Among 7 dopants, 26 pairs of those levels have the same charges and lie at least 5% of the gap apart in some functional, and both put 26 of these pairs in the same order. That leaves out any level that one of them doesn't settle, on which they may agree less. On whether a dopant can turn positive, negative, both or neither anywhere in the gap, they agree for 8 of the 8 whose stable charges both give. DD-RSH-CAM has too few of those levels to be compared."]}, "run_times": {"this_property": ["Our DFT code, r²SCAN single point (9 atoms, 5×5×5 k-mesh): 3 s on 4 vCPUs (AMD EPYC).", "Our DFT code, HSE06 single point with band energies (9 atoms, 4×4×4 k-mesh, bands at 3 k-points): 11 s on 16 vCPUs (AMD EPYC).", "Our DFT code, r²SCAN single point with band energies (9 atoms, 180 k-points, bands at 4 k-points): 4 s on 4 vCPUs (AMD EPYC).", "Our DFT code, r²SCAN DFPT Γ-point phonons, permittivity and Born charges with their ground state (9 atoms, 5×5×5 k-mesh, further k-points of its own for the field's response): 11 s on 16 vCPUs (AMD EPYC).", "pydefect, finite-size charge corrections, 62 runs: 1 to 4 s each on 4 vCPUs, summing to 2.4 min.", "Its runs, timed or not, include those on the perfect crystal, and any on an element, but not those behind its hull of competing phases."]}}